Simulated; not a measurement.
{"formula": "ScFeRhSi2", "space_group": "I-4m2", "property": "electric field gradients and quadrupole couplings", "method": {"name": "r²SCAN", "program": "dft", "known_error": "In our tests on 74 crystals, none a known magnet or with a U, 83 quadrupole couplings lay typically 10% from the measured ones, but small ones can be far off, and in four salts with nearly degenerate d orbitals Fe's Mössbauer splittings were mostly 1.6 to 3 times too large."}, "notes": ["The gradients are for atoms at rest. Vzz is the tensor's principal value of largest size. A coupling is the size of eQVzz/h, for the isotope's tabulated quadrupole moment Q (Stone, IAEA, INDC(NDS)-0833, 2021).", "The gradients are those of the magnetic state, whose order, uneven filling of the orbitals or slight distortion can give a site a gradient or an asymmetry that the structure's symmetry forbids. Where it makes a site's atoms differ, the largest is given. An NQR line leaves out the hyperfine field of that order, which would split it.", "The remaining notes are on the crystal's structure and ground state.", "r²SCAN puts the magnetic metals Cr, Fe and Co too low in energy beside many of their compounds, so one that has been made can seem unstable, most of all where that element is among its competing phases.", "r²SCAN can give a metal moments that are too large, or that the real one lacks, and can choose the wrong order."], "caution": "Some of these results are doubtful; see the notes after them.", "values": {"sites": {"Sc": {"Vzz_1e21_V_per_m2": -2.04, "asymmetry": 0.04, "Vzz_axis": "along c", "isotope": "45Sc", "quadrupole_coupling_size_MHz": 10.9, "highest_NQR_line_MHz": 2.33}, "Fe": {"Vzz_1e21_V_per_m2": 3.07, "asymmetry": 0.09}, "Rh": {"Vzz_1e21_V_per_m2": 4.0, "asymmetry": 0.15}, "Si": {"Vzz_1e21_V_per_m2": 0.81, "asymmetry": 0.79}}}, "structure": {"cell": {"a": 3.93, "c": 9.568}, "sites": [["Sc", "2a", 0, 0, 0], ["Fe", "2c", 0, 0.5, 0.25], ["Rh", "2d", 0, 0.5, 0.75], ["Si", "4e", 0, 0, 0.3764]], "relaxed_in": "r²SCAN", "starting_structure": "a calculated one from the Alexandria database"}, "ground_state": {"method": "r²SCAN", "program": "dft", "energy_above_hull_meV_per_atom": 64, "magnetic_order": "antiferromagnetic"}, "notes_on_the_results": {"notes": ["At Fe, Rh and Si, a coarser mesh of k-points may change the gradient by up to a quarter, or by 0.04 × 10²¹ V/m² where it is small.", "The remaining notes are on the crystal's structure and ground state.", "In its magnetic order, a distortion strains the crystal by up to 0.2% and shifts atoms by up to 0.02 Å, which is averaged out in the structure that is given."]}, "run_times": {"this_property": ["r²SCAN single point with electric field gradients, 2 runs (10 atoms, spin-polarised): 3.3 min (1,458 k-points) and 6.8 min (2,904 k-points) on 16 vCPUs (AMD EPYC)."]}}